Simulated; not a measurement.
{"formula": "ScIn4Cl7", "space_group": "C2/m", "property": "Bader charges", "method": {"name": "r²SCAN+rVV10, with Bader's analysis of the density", "program": "our DFT code", "known_error": "In our tests on over 100 crystals, our DFT code's and VASP's mean charges of an element differed by 0.01 e in the median, and by about 0.3 e at most, in perchlorates, where our DFT code's match a calculation with all the electrons."}, "notes": ["A Bader charge is not an oxidation state: in a salt it's usually smaller, and in an alloy it also counts how the atoms share the space.", "Our own script averages the atoms' charges, and gives any maximum of the density on a bond between two like atoms of a non-metal or metalloid to those atoms.", "The remaining notes are on the crystal's structure and ground state.", "The gap of a halide in r²SCAN+rVV10 is typically 25 to 35% too narrow, by our tests."], "values": {"mean_charges_e": {"Sc": 2.01, "In": 0.79, "Cl": -0.74}, "mean_basin_volumes_Å3": {"Sc": 9.6, "In": 29.6, "Cl": 30.6}}, "structure": {"cell": {"a": 19.827, "b": 5.031, "c": 7.133, "beta": 105.82}, "sites": [["Sc", "2a", 0, 0, 0], ["In", "4i", 0.3075, 0, 0.7732], ["In", "4i", 0.4195, 0, 0.3696], ["Cl", "2b", 0, 0.5, 0], ["Cl", "4i", 0.0761, 0, 0.3369], ["Cl", "4i", 0.1083, 0, 0.8878], ["Cl", "4i", 0.2769, 0, 0.3449]], "relaxed_in": "r²SCAN+rVV10", "starting_structure": "a calculated one from the Alexandria database"}, "ground_state": {"method": "r²SCAN+rVV10", "program": "our DFT code", "energy_above_hull_meV_per_atom": 32, "magnetic_order": "none"}, "run_times": {"this_property": ["Our DFT code, r²SCAN+rVV10 single point with Bader charges (12 atoms, 120 k-points): 18 s on 16 vCPUs (Intel Xeon)."]}}